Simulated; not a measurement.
{"material": "P6₃/mmc Ti₃Al(10-10) on Pmmn Ag₃Sn(001)", "family": "joints between two conductors", "design": {"substrate": "Ag3Sn", "film": "Ti3Al", "fit": 1}, "method": "One abrupt interface between two stoichiometric slabs in vacuum, at 0 K, with the film strained to the substrate. Indices are on the axes of each space group's standard setting. Each crystal was relaxed beforehand in r²SCAN+rVV10 in VASP. The learned potential PET-MAD ranked its faces and endings, and with D3 chose the arrangement, and but for magnetic metals and some other magnets set the film's thinning and inner displacements and each slab's far face, which DFT holds as they are. r²SCAN+rVV10 in our DFT code (PAW, 480 eV, dipole correction) relaxed up to 6 Å on each side of the interface, and the same atoms of each slab alone, for up to three pairs of endings. The values are those of the pair with the highest work of separation less the cost of its two cuts, which is the potential's less what the bare slabs gain in DFT.", "check_against_measurements": {"summary": "The works were compared with published values for 30 pairs. The 6 pairs of solid elements, whose values rest on estimated surface energies, were 0.27 J/m² off (root mean square), but the 24 of a metal on a carbide, nitride or boride, mostly measured as liquid drops and then raised by 28% (the median by which the solid metals' calculated surface energies exceed their liquids' measured surface tensions), were 1.3 J/m² too high on average, and their differences hardly beat predicting none (1.15 against 1.26 J/m²). The work functions of 41 faces, nearly all of elements, were 0.31 eV off, and 0.11 eV too low on average. Works between other compounds, and the distance, are unchecked. About a fifth of the library was added after this comparison: most of its magnets, ordered alloys and semimetals, every crystal of over 24 atoms, and those with Pr, Nd or a noble gas.", "properties": {"work of separation": {"bar": "missed, with an error in a change of 1.18 J/m², against a bar of 0.45 and 1.44 for predicting no change", "least_change_taken_as_resolved": "1.45 J/m²"}, "contact potential": {"bar": "missed, with an error in a change of 0.41 eV, against a bar of 0.30 and 0.82 for predicting no change", "least_change_taken_as_resolved": "0.45 eV"}}}, "warnings": ["Nothing tests how far the two crystals would react in time, or whether this interface could be grown. Other faces, endings or oxygen contents can give very different values."], "substrate": {"formula": "Ag3Sn", "space_group": "Pmmn", "lattice_lengths_A": [4.764, 6.022, 5.165], "face": "(001)", "cells_in_the_ending": 1, "outer_planes_before_relaxing": "AgSn, Ag₂ at 0.9 Å, Ag₂ at 2.6 Å", "on_the_relaxed_bare_face": "each element's outermost atom lies at a depth of 0.0 Å for Sn and 0.3 Å for Ag", "bare_work_function_eV": 4.44}, "film": {"formula": "Ti3Al", "space_group": "P6_3/mmc", "lattice_lengths_A": [5.74, 5.74, 4.624], "face": "(10-10)", "cells_in_the_ending": 1, "outer_planes_before_relaxing": "TiAl, Ti₂ at 0.8 Å, Ti₂ at 2.5 Å", "on_the_relaxed_bare_face": "each element's outermost atom lies at a depth of 0.0 Å for Al and 0.2 Å for Ti", "note": "The lattice lengths are the unstrained crystal's, and the bare levels the strained film's.", "bare_work_function_eV": 4.5}, "fit": "1 cell of Ti₃Al(10-10) on 1 of Ag₃Sn(001), with [0001] along [100], in 28.7 Å² and 48 atoms; the film is strained by +4.9% and +3.0% in the plane and −2.9% along its normal", "values": {"work_of_separation_J_per_m2": 3.15, "shortest_distance_across_A": 2.82, "contact_potential_eV": 0.06}, "standard_errors": {"contact_potential_eV": 0.4, "shortest_distance_across_A": 0.03}, "definitions": {"work_of_separation_J_per_m2": "The energy to part the interface into two relaxed slabs, with the film still strained.", "shortest_distance_across_A": "The shortest distance between an atom of the substrate and one of the film.", "contact_potential_eV": "The film's work function less the substrate's, on the bare faces that join.", "standard_errors": "Rough allowances for tied endings, a field in a slab, charge in r²SCAN's bands or a semimetal's gap on the k-mesh. They aren't statistical, and leave out the method's own error."}, "search": ["the learned potential PET-MAD, with D3's dispersion, relaxed 32 placings of 2 pairs of endings, and has a work of separation of 3.26 J/m² for this one", "Ag₃Sn ends, before relaxing and in one cell of its face, in AgSn, Ag₂ at 0.9 Å, Ag₂ at 2.6 Å", "Ti₃Al ends, before relaxing and in one cell of its face, in TiAl, Ti₂ at 0.8 Å, Ti₂ at 2.5 Å"], "other_endings": ["in the same DFT with Ti₃Al ending in Ti₂, TiAl at 0.8 Å, TiAl at 2.5 Å, which ranks 0.07 J/m² behind: contact potential −0.75 eV and work of separation 3.16 J/m², with a bare work function of 3.69 eV for Ti₃Al and Al–Ag nearest across (its joined cell's furthest atom, of Ti, moved 0.10 Å)", "another pair of endings ties with the first, in this ranking or in the potential's alone, so its values could have come first"], "bonding": "shortest distance across 2.82 Å (Al–Ag, the film's atom first); contacts within 1.17 times their covalent radii and 0.7 Å of both atoms' shortest: Al–Ag 13.9 per nm² at 2.82–2.88 Å, Ti–Ag 13.9 per nm² at 2.84–3.03 Å, Ti–Sn 13.9 per nm² at 2.91–3.03 Å", "structure": {"cell_A": [[4.764, 0.0, 0.0], [0.0, 6.022, 0.0], [0.0, 0.0, 43.2]], "symbols": "Sn Ag Ag Ag Ag Ag Ag Sn Sn Ag Ag Ag Ag Ag Ag Sn Sn Ag Ag Ag Ag Ag Ag Sn Ti Al Ti Ti Ti Ti Al Ti Ti Al Ti Ti Ti Ti Al Ti Ti Al Ti Ti Ti Ti Al Ti", "substrate_atoms": 24, "positions_from_the_learned_potential_A": [[2.38, 0.0, 7.55], [2.38, 3.01, 7.78], [0.0, 1.47, 8.43], [0.0, 4.55, 8.43], [2.38, 1.47, 10.18], [2.38, 4.54, 10.18], [4.76, 6.02, 10.98], [4.76, 3.01, 11.04], [2.38, 0.0, 12.76], [2.38, 3.01, 12.79], [0.0, 1.5, 13.63], [0.0, 4.52, 13.63], [2.38, 1.51, 15.32], [2.38, 4.52, 15.32], [0.0, 0.0, 16.16], [0.0, 3.01, 16.19], [2.38, 6.02, 17.95], [2.38, 3.01, 17.95], [0.0, 1.5, 18.75], [0.0, 4.51, 18.75], [2.39, 1.49, 20.51], [2.39, 4.51, 20.51], [0.01, 6.01, 21.25], [0.0, 3.0, 21.22], [4.76, 2.99, 35.41], [4.76, 6.0, 35.65], [2.39, 4.59, 34.89], [2.39, 1.4, 34.89], [0.0, 1.43, 33.22], [0.01, 4.56, 33.22], [2.39, 6.01, 32.46], [2.38, 3.0, 32.59], [0.0, 6.0, 30.82], [0.01, 2.99, 30.87], [2.39, 1.55, 30.12], [2.39, 4.44, 30.12], [0.0, 4.44, 28.4], [0.01, 1.55, 28.4], [2.39, 2.99, 27.65], [2.39, 6.01, 27.7], [0.0, 3.0, 25.96], [0.0, 6.01, 26.06], [2.39, 4.59, 25.29], [2.38, 1.4, 25.29], [0.01, 1.44, 23.65], [0.0, 4.56, 23.65], [2.38, 6.01, 22.88], [2.38, 3.0, 23.1]], "relaxed_positions_A": [[2.38, 0.0, 7.55], [2.38, 3.01, 7.78], [0.0, 1.47, 8.43], [0.0, 4.55, 8.43], [2.38, 1.47, 10.18], [2.38, 4.54, 10.18], [4.76, 6.02, 10.98], [4.76, 3.01, 11.04], [2.38, 0.0, 12.76], [2.38, 3.01, 12.79], [0.0, 1.5, 13.63], [0.0, 4.52, 13.63], [2.38, 1.51, 15.32], [2.38, 4.52, 15.32], [0.0, 0.0, 16.16], [0.0, 3.01, 16.19], [2.38, 6.02, 17.97], [2.38, 3.01, 17.92], [0.0, 1.5, 18.76], [0.0, 4.51, 18.76], [2.38, 1.5, 20.51], [2.38, 4.5, 20.51], [0.0, 6.01, 21.28], [0.0, 3.0, 21.28], [4.76, 3.0, 35.49], [4.76, 6.01, 35.73], [2.39, 4.59, 34.97], [2.38, 1.4, 34.97], [0.0, 1.43, 33.3], [0.0, 4.57, 33.3], [2.38, 6.01, 32.53], [2.38, 3.01, 32.66], [0.0, 6.01, 30.9], [0.0, 3.0, 30.95], [2.39, 1.56, 30.2], [2.38, 4.44, 30.2], [0.0, 4.45, 28.48], [0.0, 1.55, 28.48], [2.39, 3.0, 27.73], [2.39, 6.01, 27.78], [0.0, 3.0, 26.03], [0.0, 6.01, 26.14], [2.39, 4.62, 25.34], [2.39, 1.38, 25.34], [0.0, 1.43, 23.73], [0.0, 4.58, 23.73], [2.38, 6.01, 22.89], [2.38, 3.0, 23.15]], "largest_force_eV_per_A": 0.023}, "run_times": ["structure search with the learned potential PET-MAD and D3 (48 atoms): 112 s on 16 vCPUs (AMD EPYC).", "r²SCAN+rVV10 relaxation of a slab in our DFT code, 5 runs (24 to 48 atoms): 23 to 173 s each on 16 vCPUs (AMD EPYC, Intel Xeon).", "r²SCAN+rVV10 single point of a slab in our DFT code, 5 runs (24 to 48 atoms): 24 to 188 s each on 16 vCPUs (AMD EPYC, Intel Xeon)."]}